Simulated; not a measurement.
{"formula": "Y8C3O2", "space_group": "C2/m", "property": "orbital make-up of the electronic states", "method": {"name": "r²SCAN, with Löwdin's projections of the states", "program": "our DFT code", "known_error": "In our tests on 61 crystals, our DFT code and VASP agreed within 0.05 eV on a centre and 1 point on a share nine times in ten, but another choice of orbitals often changes a share by 10 to 60% of itself, and typically moves a centre by 0.1 eV, or by 0.3 for an early metal's d and 0.7 for a metal's p."}, "notes": ["Our DFT code projects the states on free atoms' orbitals, made orthogonal by Löwdin's method, and our own script averages over energy, so counts and shares are approximate.", "A shell's centre is the mean energy of the middle 80% of its filled states, over all its element's atoms, and its marks are the means around their 10% and 90% points. Its count includes its share of the bonds, so a formally empty shell has one too.", "What a shell has below the lowest energy that is counted, as in the 2s bands of N, O and F, is left out, so its count can be short.", "Energies are from the Fermi level, and states are counted down to −12 eV. A shell may have gaps between its marks, so its centre is a mean and needn't be a level. Weight in a distant band can pull a mark far out, and the centre too.", "Densities of states are of both spins, and are converged to about 5%, except beside narrow peaks and in dips. Those at the Fermi level are averaged over about 0.1 eV, so beside a steep edge they take in its tail.", "The rest of the states lies in shells that aren't named, such as most elements' outer s, or in no orbital, as between the atoms. Most metals' empty p shells aren't projected on, so their neighbours' counts and shares take in part of that weight.", "The d shell of Y is wide enough to take in part of the neighbours' states, so its weight in the filled states and at the Fermi level can be too high."], "values": {"filled_shells": {"Y 4d": {"electrons_per_atom": 1.8, "centre_eV": -2.22, "lower_mark_eV": -7.2, "upper_mark_eV": -0.3}, "C 2p": {"electrons_per_atom": 3.3, "centre_eV": -2.2, "lower_mark_eV": -3.0, "upper_mark_eV": -1.4}, "O 2p": {"electrons_per_atom": 4.9, "centre_eV": -5.54, "lower_mark_eV": -5.8, "upper_mark_eV": -4.8}}, "states_at_the_fermi_level_per_eV_per_atom": 0.48, "mean_states_per_eV_per_atom_in_ranges_from_the_fermi_level": {"−1.5 to 0 eV": 0.41, "−0.3 to 0 eV": 0.39, "0 to 0.3 eV": 0.55, "0 to 1.5 eV": 0.52}, "shares_at_the_fermi_level_percent": {"Y 4d": 89, "C 2p": 4, "O 2p": 1, "the rest": 6}, "states_at_the_fermi_level_per_eV_per_atom_of_its_element": {"Y 4d": 0.7, "C 2p": 0.076, "O 2p": 0.033}}, "structure": {"cell": {"a": 12.26, "b": 7.145, "c": 6.229, "beta": 109.34}, "sites": [["Y", "4i", 0.1187, 0, 0.7421], ["Y", "4i", 0.3778, 0, 0.2757], ["Y", "8j", 0.1221, 0.2382, 0.2593], ["C", "2a", 0, 0, 0], ["C", "4h", 0, 0.2543, 0.5], ["O", "4i", 0.2476, 0, 0.4864]], "relaxed_in": "r²SCAN", "starting_structure": "a calculated one from the Alexandria database"}, "ground_state": {"method": "r²SCAN", "program": "our DFT code", "energy_above_hull_meV_per_atom": 34, "magnetic_order": "none"}, "notes_on_the_results": {"notes": ["Within 1.5 eV of the Fermi level the density of states, per eV and atom and averaged over about 0.1 eV, is highest (0.87) at −0.40 eV. It stays above half of that from −0.72 to −0.23 eV. Within 1.5 eV of the Fermi level it is lowest (0.071) at −1.40 eV."]}, "run_times": {"this_property": ["Our DFT code, r²SCAN single point with density of states (13 atoms, 6×6×6 k-mesh, 11×11×11 k-mesh for the density of states): 48 s on 16 vCPUs (AMD EPYC)."]}}